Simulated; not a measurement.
{"formula": "Na5UO6", "space_group": "C2/m", "property": "phonon spectrum", "method": {"name": "harmonic phonons by finite displacements in r²SCAN", "program": "The DFT code for the forces and phonopy 4.13 for the interpolation, with our own scripts for the force constants and sums", "known_error": "In our tests on crystals that r²SCAN makes magnetic metals, the highest optical frequency at Γ, without any longitudinal shift, was typically 4% from the measured one and at worst 19% (12 crystals), but it gave a stable ferromagnet (hcp Co) a large imaginary mode in two programs."}, "notes": ["The force constants are from frozen waves at 6 distinct wavevectors, on a superlattice that is at least 11 Å across.", "The electrons are smeared by 0.15 eV, which weakens any anomaly that comes from the Fermi surface.", "The sums over the modes are given whether or not the crystal survives to each temperature, and leave out anharmonicity, thermal expansion, the electrons' part and the spins' part.", "The k-points can move a metal's low modes far: in our tests a denser mesh raised one by half in one metal, and made a large imaginary one real in another.", "The spectrum is that of this magnetic state, and weak moments that the real metal lacks could hide an instability.", "An instability that the Fermi surface causes between the calculated wavevectors could be missed, as could a weak one to a uniform strain.", "The Debye temperature is that of a Debye spectrum with the same mean frequency, and can lie far from the usual one, which rests on the sound waves.", "The dispersion's lines are in the reciprocal axes of the conventional cell, and run from Γ up to the wave that doubles the primitive cell. A point with * is interpolated, which is least sure for the lowest branches, and can make a real mode imaginary.", "Wavevectors q are in the reciprocal axes of the conventional cell. After ≡ comes the shortest equivalent one.", "The vibrations are calculated without spin–orbit coupling, which can shift them with such heavy atoms.", "The remaining notes are on the crystal's structure and ground state.", "The ground state's two gaps alone don't show whether spin–orbit coupling has inverted the bands.", "By the formula's charges, its anions' p bands have holes, which r²SCAN tends to spread too far. A real crystal would probably trap those, on single anions or between two, and so have a wider gap.", "r²SCAN can choose the wrong magnetic order, or give one to a crystal that really has none."], "caution": "Some of these results are doubtful; see the notes after them.", "structure": {"cell": {"a": 5.759, "b": 9.925, "c": 5.806, "beta": 109.85}, "sites": [["Na", "2a", 0, 0, 0], ["Na", "4g", 0, 0.3235, 0], ["Na", "4h", 0, 0.1667, 0.5], ["U", "2d", 0, 0.5, 0.5], ["O", "4i", 0.2899, 0, 0.7202], ["O", "8j", 0.2205, 0.3548, 0.7285]], "relaxed_in": "r²SCAN", "starting_structure": "a calculated one, made by putting other elements into a structure from the Materials Project or the Crystallography Open Database and relaxing it with the learned potential PET-OMat"}, "values": {"has_imaginary_modes": false, "highest_frequency_cm-1": 655, "optical_frequencies_at_gamma_cm-1": [68, 138, 155, 160, 182, 184, 199, 212, 220, 222, 227, 235, 238, 245, 252, 253, 262, 265, 290, 302, 315, 316, 337, 339, 343, 345, 356, 378, 386, 480, 486, 530, 655], "frequencies_at_zone_boundary_cm-1": {"q = (0, 0, 1/2)": [56, 59, 67, 105, 122, 134, 168, 170, 182, 194, 203, 208, 220, 228, 236, 239, 240, 250, 257, 260, 288, 290, 295, 307, 328, 330, 330, 340, 357, 364, 379, 380, 480, 500, 580, 595], "q = (1, 0, 0) ≡ (0, 1, 0)": [61, 71, 75, 106, 129, 144, 155, 159, 176, 196, 200, 206, 215, 217, 224, 234, 239, 246, 262, 267, 272, 286, 303, 307, 310, 317, 350, 358, 360, 362, 373, 382, 493, 524, 555, 584], "q = (1/2, 1/2, 0)": [62, 71, 80, 110, 134, 150, 155, 168, 178, 182, 196, 203, 211, 215, 228, 244, 249, 254, 255, 260, 276, 288, 302, 307, 309, 319, 335, 352, 355, 362, 393, 418, 480, 516, 558, 575], "q = (1, 0, 1/2) ≡ (0, 1, 1/2)": [62, 85, 103, 106, 134, 146, 151, 162, 172, 193, 199, 204, 208, 214, 219, 222, 235, 248, 256, 265, 287, 288, 299, 302, 314, 325, 346, 349, 353, 364, 415, 455, 493, 498, 538, 548], "q = (1/2, 1/2, 1/2)": [63, 82, 92, 114, 120, 147, 149, 164, 171, 188, 197, 202, 204, 218, 228, 236, 240, 244, 254, 261, 269, 293, 300, 314, 314, 326, 339, 354, 356, 368, 368, 432, 493, 510, 553, 558]}, "dispersion_cm-1": {"(ζ, 0, 0)": {"ζ = 0": [0, 0, 0, 68, 138, 155, 160, 182, 184, 199, 212, 220, 222, 227, 235, 238, 245, 252, 253, 262, 265, 290, 302, 315, 316, 337, 339, 343, 345, 356, 378, 386, 480, 486, 530, 655], "ζ = 1/2*": [62, 72, 75, 107, 138, 149, 157, 168, 170, 184, 191, 204, 217, 220, 232, 244, 245, 249, 257, 261, 275, 288, 304, 305, 309, 326, 338, 338, 357, 363, 393, 418, 499, 508, 540, 585], "ζ = 1": [61, 71, 75, 106, 129, 144, 155, 159, 176, 196, 200, 206, 215, 217, 224, 234, 239, 246, 262, 267, 272, 286, 303, 307, 310, 317, 350, 358, 360, 362, 373, 382, 493, 524, 555, 584]}, "(0, ζ, 0)": {"ζ = 0": [0, 0, 0, 68, 138, 155, 160, 182, 184, 199, 212, 220, 222, 227, 235, 238, 245, 252, 253, 262, 265, 290, 302, 315, 316, 337, 339, 343, 345, 356, 378, 386, 480, 486, 530, 655], "ζ = 1/2*": [41, 45, 67, 74, 135, 158, 163, 172, 172, 191, 211, 213, 221, 222, 228, 231, 246, 251, 252, 264, 270, 287, 303, 310, 313, 322, 346, 351, 356, 357, 373, 389, 493, 506, 525, 631], "ζ = 1": [61, 71, 75, 106, 129, 144, 155, 159, 176, 196, 200, 206, 215, 217, 224, 234, 239, 246, 262, 267, 272, 286, 303, 307, 310, 317, 350, 358, 360, 362, 373, 382, 493, 524, 555, 584]}, "(0, 0, ζ)": {"ζ = 0": [0, 0, 0, 68, 138, 155, 160, 182, 184, 199, 212, 220, 222, 227, 235, 238, 245, 252, 253, 262, 265, 290, 302, 315, 316, 337, 339, 343, 345, 356, 378, 386, 480, 486, 530, 655], "ζ = 1/4*": [38, 41, 65, 70, 136, 139, 167, 178, 180, 196, 211, 212, 222, 227, 236, 239, 245, 252, 256, 260, 270, 293, 298, 307, 324, 332, 338, 340, 350, 360, 379, 384, 480, 495, 544, 635], "ζ = 1/2": [56, 59, 67, 105, 122, 134, 168, 170, 182, 194, 203, 208, 220, 228, 236, 239, 240, 250, 257, 260, 288, 290, 295, 307, 328, 330, 330, 340, 357, 364, 379, 380, 480, 500, 580, 595]}}, "density_of_states": {"bin_width_cm-1": 40, "percent_of_modes": [0, 6, 5, 8, 10, 15, 13, 12, 11, 5, 2, 0, 5, 4, 2, 1, 0]}, "mean_frequency_cm-1": 270, "mean_frequency_by_element_cm-1": {"Na": 201, "U": 164, "O": 346}, "debye_temperature_of_the_mean_frequency_K": 518, "widest_gap_cm-1": 20, "branch_groups": [{"branches": 4, "range_cm-1": [0, 114], "kinetic_energy_percent": {"U": 51, "Na": 34, "O": 14}}, {"branches": 28, "range_cm-1": [120, 455], "kinetic_energy_percent": {"O": 49, "Na": 48}}, {"branches": 4, "range_cm-1": [475, 655], "kinetic_energy_percent": {"O": 90}}], "zero_point_energy_meV_per_atom": 50.3, "vibrational_free_energy_meV_per_atom": {"50 K": 50, "100 K": 48, "200 K": 37, "298 K": 17, "600 K": -85, "1000 K": -277}, "vibrational_entropy_J_per_K_mol_atoms": {"50 K": 1.6, "100 K": 5.9, "200 K": 15.7, "298 K": 23.6, "600 K": 39.6, "1000 K": 52.0}, "isochoric_heat_capacity_J_per_K_mol_atoms": {"50 K": 3.3, "100 K": 9.9, "200 K": 18.1, "298 K": 21.3, "600 K": 23.9, "1000 K": 24.6}, "isochoric_specific_heat_at_298_K_J_per_g_K": 0.569, "mean_on_site_force_constant_N_per_m": {"Na": 61, "U": 694, "O": 126}, "rms_displacement_along_one_axis_at_298_K_Å": {"Na": 0.123, "U": 0.069, "O": 0.095}, "rms_displacement_along_one_axis_at_0_K_Å": {"Na": 0.066, "U": 0.027, "O": 0.06}, "rms_displacement_by_axis_at_298_K_Å": {"Na": {"a": 0.137, "b": 0.107, "c": 0.136}, "U": {"a": 0.069, "b": 0.069, "c": 0.069}, "O": {"a": 0.096, "b": 0.095, "c": 0.094}}}, "ground_state": {"method": "r²SCAN", "program": "dft", "energy_above_hull_meV_per_atom": 43, "magnetic_order": "ferromagnetic", "kind_of_order_is_decided_in_this_method": false}, "notes_on_the_results": {"notes": ["The zone's boundary is listed only where a wave doubles the cell. The softest mode there has 96% of its kinetic energy on Na. Na moves furthest.", "It's calculated as a metal, without LO–TO splitting, so if the real crystal has a gap, the top of each band of modes may be too low.", "The forces are those of its calculated ferromagnetic order at 0 K.", "The remaining notes are on the crystal's structure and ground state.", "The magnetic order is undecided, since the lowest states are too close to rank with confidence.", "Spin–orbit coupling takes the ground state's largest spin moment from 0.14 to 0.09 μB."]}, "run_times": {"this_property": ["r²SCAN single point, 99 runs (spin-polarised): from 32 s (12 atoms, 480 k-points) to 6.8 min (24 atoms, 240 k-points) on 16 vCPUs, summing to 6.6 h.", "phonopy, phonon spectrum and thermal properties from given force constants (12 atoms): 3 s on 4 vCPUs (AMD EPYC).", "phonopy, phonon density of states from given force constants (12 atoms): 3 s on 4 vCPUs (AMD EPYC).", "phonopy, phonon dispersion from given force constants (12 atoms): 2 s on 4 vCPUs (AMD EPYC).", "Together these used 106 vCPU-hours."]}}